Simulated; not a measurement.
{"formula": "DyTmGeI2", "space_group": "R3m", "property": "one free layer's structure and bands, and the energy to peel it off the crystal", "method": {"name": "r²SCAN+rVV10, with HSE06 for the gap that is marked so", "program": "our DFT code", "known_error": "In our tests its exfoliation energies lay within the wide scatter of measurements for three crystals and 35% under the one measurement for a fourth, the gaps of 11 monolayers were on average a fifth narrower than tunnelling spectra give on a substrate (which itself narrows them), and the ionisation energies of three dichalcogenides were within 0.15 eV of the usual values on a substrate, so that with the narrow gaps their affinities came out 0.4 to 0.6 eV too large, while wide-gap BN's ionisation energy was 1.5 eV too small. Those tests were all without HSE06."}, "notes": ["The layer is polar, so its ionisation energies and affinities are for its lower face and then its upper one, by the heights in its structure.", "The layer's values leave out spin–orbit coupling, which can narrow a gap by several tenths of an eV, and move its edges, where they have I states.", "The shortest contact between the crystal's layers is I–I.", "The layer was relaxed with about 14 Å of vacuum between its images, keeping its symmetry, and wasn't tested for distortions or unstable vibrations. Its cell is converged to about 0.3% by its stress, with any steps made between relaxations in fixed cells.", "The space group and the ground state are the bulk crystal's, as are the sizes of the errors in the later notes, though their warnings about the method hold for the layer too.", "The remaining notes are on the crystal's structure and ground state.", "Dy and Tm are calculated as trivalent, with their 4f electrons held in the core, so those moments and levels are left out. Their PAW files are pslibrary's, regenerated with an added f projector that was set by agreement with VASP.", "With spin–orbit coupling a gap in r²SCAN+rVV10 is usually too narrow, so it needn't be nearer the real one than the gap without.", "The ground state's values with spin–orbit coupling are our DFT code's without it, plus the changes that VASP finds in r²SCAN, since our DFT code can't add it with our PAW files that hold 4f electrons in the core."], "caution": "Some of these results are doubtful; see the notes after them.", "values": {"exfoliation_energy_meV_per_Å2": 14.4, "exfoliation_energy_meV_per_atom": 43, "layer_band_gap_eV": 0.37, "layer_gap_is_direct": false, "layer_least_direct_gap_eV": 0.78, "layer_valence_top_at": "Γ", "layer_conduction_bottom_at": "M", "layer_band_gap_hse06_eV": 0.56, "layer_ionisation_energy_eV": [4.64, 4.71], "layer_electron_affinity_eV": [4.27, 4.34], "layer_step_in_vacuum_level_eV": 0.07, "layer_magnetic_order_without_4f_moments": "none", "layer_thickness_between_outermost_nuclei_Å": 7.03, "layer_strain_when_freed_percent": 0.0, "layer_spacing_in_the_crystal_Å": 10.47, "shortest_contact_between_layers_Å": 4.2}, "structure": {"free_layer": {"layer_group_in_its_standard_setting": "p3m1", "cell": {"a": 4.173, "b": 4.173, "gamma": 120.0}, "columns": ["element", "x", "y", "height_Å"], "atoms": [["Dy", 0.6667, 0.3333, 1.507], ["Tm", 0.3333, 0.6667, -1.549], ["Ge", 0.0, 0.0, -0.044], ["I", 0.6667, 0.3333, -3.517], ["I", 0.3333, 0.6667, 3.517]], "relaxed_in": "r²SCAN+rVV10"}, "bulk_crystal": {"cell": {"a": 4.173, "c": 31.42}, "sites": [["Dy", "3a", 0, 0, 0], ["Tm", "3a", 0, 0, 0.2361], ["Ge", "3a", 0, 0, 0.6173], ["I", "3a", 0, 0, 0.3972], ["I", "3a", 0, 0, 0.8402]], "relaxed_in": "r²SCAN+rVV10", "starting_structure": "a calculated one from the Open Quantum Materials Database"}}, "ground_state": {"method": "r²SCAN+rVV10", "program": "our DFT code", "energy_above_hull_meV_per_atom": 1, "magnetic_order_without_4f_moments": "none"}, "notes_on_the_results": {"notes": ["Where the edges lie is less sure than the gap, since other valleys may come close.", "In HSE06, by our DFT code, at the same positions and without spin–orbit coupling or a dipole correction, the layer's gap is 0.56 eV, indirect by 0.46 eV. The crystal's gap in HSE06 is 0.51 eV.", "The band edges leave out the 4f levels of Dy and Tm, which may really lie in the gap and set the ionisation energy or the affinity.", "The remaining notes are on the crystal's structure and ground state.", "The crystal's relaxation began in space group P1 with 5 atoms in the primitive cell, and ended within 0.03 Å of the higher symmetry of space group R3m.", "Tm's empty 4f level may really lie below the conduction band, and narrow the gap. Tm is really divalent in salts such as its diiodide, but is held trivalent here. So this crystal may really lie above a mixture that holds Tm²⁺. Dy is really divalent in salts such as its diiodide, but is held trivalent here. So this crystal may really lie above a mixture that holds Dy²⁺.", "The ground state's band edges weren't searched for again with spin–orbit coupling, so its gap with that may be too wide.", "In r²SCAN+rVV10, a gap as narrow as this crystal's is often half the real one, or less."]}, "run_times": {"this_property": ["Our DFT code, r²SCAN+rVV10 single point, 6 runs (5 atoms): from 10 s (64 k-points, cell with vacuum) to 62 s (256 k-points) on 4 vCPUs (Intel Xeon), summing to 3.2 min.", "Our DFT code, r²SCAN+rVV10 relaxation in a fixed cell (5 atoms, 64 k-points, cell with vacuum, 5 steps): 14 s on 4 vCPUs (Intel Xeon).", "Our DFT code, r²SCAN+rVV10 single point with band energies, 2 runs (5 atoms, 64 k-points, cell with vacuum): 19 s (bands at 33 k-points) and 25 s (bands at 71 k-points) on 4 vCPUs (Intel Xeon).", "Our DFT code, HSE06 single point with band energies, 2 runs (5 atoms): 2.1 min (98 k-points, bands at 1 k-point, cell with vacuum) and 3.8 min (112 k-points, bands at 4 k-points) on 16 vCPUs (Intel Xeon).", "Together these used 1.8 vCPU-hours."]}}